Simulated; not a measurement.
{"formula": "K2RhOs3O12", "space_group": "R-3m", "property": "orbital make-up of the electronic states", "method": {"name": "r²SCAN, with Löwdin's projections of the states", "program": "our DFT code", "known_error": "In our tests on 61 crystals, our DFT code and VASP agreed within 0.05 eV on a centre and 1 point on a share nine times in ten, but another choice of orbitals often changes a share by 10 to 60% of itself, and typically moves a centre by 0.1 eV, or by 0.3 for an early metal's d and 0.7 for a metal's p."}, "notes": ["Our DFT code projects the states on free atoms' orbitals, made orthogonal by Löwdin's method, and our own script averages over energy, so counts and shares are approximate.", "A shell's centre is the mean energy of the middle 80% of its filled states, over all its element's atoms, and its marks are the means around their 10% and 90% points. Its count includes its share of the bonds, so a formally empty shell has one too.", "What a shell has below the lowest energy that is counted, as in the 2s bands of N, O and F, is left out, so its count can be short.", "Energies are from the Fermi level, and states are counted down to −12 eV, or −17 for K 3p. A shell may have gaps between its marks, so its centre is a mean and needn't be a level. Weight in a distant band can pull a mark far out, and the centre too.", "Densities of states are of both spins, and are converged to about 5%, except beside narrow peaks and in dips. Those at the Fermi level are averaged over about 0.1 eV, so beside a steep edge they take in its tail.", "The empty d shell of K isn't projected on, though those of Ca, Sr and Ba are. So the other atoms' figures take in part of that weight, and can read up to about a fifth higher than they would beside one of those three.", "The rest of the states lies in shells that aren't named, such as most elements' outer s, or in no orbital, as between the atoms. Most metals' empty p shells aren't projected on, so their neighbours' counts and shares take in part of that weight.", "These states are calculated without spin–orbit coupling, which would split Os 5d.", "The remaining notes are on the crystal's structure and ground state.", "Without a U, r²SCAN can turn an insulating oxide or halide with moments into a metal.", "r²SCAN can give a metal moments that are too large, or that the real one lacks, and can choose the wrong order."], "caution": "The crystal's structure or ground state is in some doubt; see the notes after the results.", "values": {"filled_shells": {"K 3p": {"electrons_per_atom": 6.0, "centre_eV": -13.63, "lower_mark_eV": -13.7, "upper_mark_eV": -13.6}, "Rh 4d": {"electrons_per_atom": 7.1, "centre_eV": -2.99, "lower_mark_eV": -7.2, "upper_mark_eV": -0.7}, "Os 5d": {"electrons_per_atom": 5.1, "centre_eV": -5.59, "lower_mark_eV": -8.4, "upper_mark_eV": -0.5}, "O 2p": {"electrons_per_atom": 4.8, "centre_eV": -4.36, "lower_mark_eV": -7.7, "upper_mark_eV": -1.8}}, "states_at_the_fermi_level_per_eV_per_atom": 0.36, "mean_states_per_eV_per_atom_in_ranges_from_the_fermi_level": {"−1.5 to 0 eV": 0.41, "−0.3 to 0 eV": 0.33, "0 to 0.3 eV": 0.41, "0 to 1.5 eV": 0.48}, "shares_at_the_fermi_level_percent": {"Os 5d": 46, "O 2p": 45, "Rh 4d": 6, "the rest": 4}, "states_at_the_fermi_level_per_eV_per_atom_of_its_element": {"Rh 4d": 0.41, "Os 5d": 0.97, "O 2p": 0.24}}, "structure": {"cell": {"a": 7.191, "c": 17.145}, "sites": [["K", "6c", 0, 0, 0.3743], ["Rh", "3a", 0, 0, 0], ["Os", "9d", 0.5, 0, 0.5], ["O", "18h", 0.1271, 0.8729, 0.1862], ["O", "18h", 0.134, 0.866, 0.9376]], "relaxed_in": "r²SCAN", "starting_structure": "a calculated one from the Alexandria database"}, "ground_state": {"method": "r²SCAN", "program": "our DFT code", "energy_above_hull_meV_per_atom": 52, "magnetic_order": "antiferromagnetic", "kind_of_order_is_decided_in_this_method": false}, "notes_on_the_results": {"notes": ["Within 1.5 eV of the Fermi level the density of states, per eV and atom and averaged over about 0.1 eV, is highest (1.03) at −0.80 eV. It stays above half of that from −0.97 to −0.63 eV. Unaveraged, it is under 0.002, as in a gap or a very light band, from about −1.93 to −1.43 eV.", "The remaining notes are on the crystal's structure and ground state.", "The magnetic order is undecided, since the lowest states are too close to rank with confidence."]}, "run_times": {"this_property": ["Our DFT code, r²SCAN single point with density of states (36 atoms, 100 k-points, 630-point k-mesh for the density of states, spin-polarised): 20 min on 16 vCPUs (Intel Xeon)."]}}